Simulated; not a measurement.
{"title": "CH₃F breaking its C–F bond, on bare Au(111)", "sort": "an etchant's dissociation", "process": "chemical etching, by neutral molecules or atoms in a vacuum, with no ions, light or solvent", "equation": "the surface + CH₃F(g) → CH₃ (on 1 Au) + F (on 2 Au)", "notation": "A star marks an atom that is bound to the rest of the solid, a dot a dangling bond, and (g) one molecule or atom in the gas.", "surface": "bare Au(111).", "molecules": ["CH₃F, fluoromethane"], "series": [{"series": "A molecule breaks one of its bonds on a bare surface (the surface: bare Au(111))", "what_changes": "the etchant", "here": "CH₃F"}, {"series": "A molecule breaks one of its bonds on a bare surface (the etchant: CH₃F)", "what_changes": "the surface and its site", "here": "bare Au(111)"}], "method": {"slab": "The slab was cut from the bulk crystal, with 4 atomic layers. The lowest 2 are held at the bulk's places. For this record DFT relaxed all but the 32 held atoms of the slab's 64 (Au₆₄), in a periodic cell of 11.60 by 11.60 Å at 120° (1.16 nm²) that is 25 Å high.", "dft": "Plane-wave PAW DFT, with a cutoff of 570 eV (around which the plane waves fade out), a 4×4 mesh of k-points shifted from Γ by 0.5 and 0.5 of a step, Gaussian smearing of 0.2 eV and a dipole correction. Each gas is one molecule in a box, at the same cutoff. Structures were converged on r²SCAN+rVV10's own forces, to 0.03 eV/Å unless a doubt says otherwise, by our optimiser, in which a learned potential only chooses the next point. Each energy is then a single point with a search for lower electronic states, magnetic ones included. The values in rev-vdW-DF2 and RPBE are such single points on r²SCAN+rVV10's structures, and not those methods' own minima or saddles. RPBE has no dispersion term, so can put a state that dispersion binds, as it does a large adsorbed molecule, far too high.", "search": "Paths were searched with the potential PET-MAD (PET-MAD-S 1.6, learned from r²SCAN without spin), with D3(BJ) added. From 2 choices of reacting atoms it relaxed 101 poses with the bonds half made, tried to climb from 12 of them to saddles, and drove the bonds from 10 other starts, and found 22 paths, repeats included. The choices were of these sorts: with only F drawn to Au; with F drawn to Au and C to Au. 4 of the lowest paths were then tried in DFT. The record gives one that runs downhill from the gas if there is one, and otherwise the lowest, preferring those without side reactions. Each saddle has a negative curvature in DFT, and was followed down on both sides. A lower path, or another reaction altogether, may exist. Any barrier between the gas and the path's start wasn't searched for in DFT. Beside those counts, a second search from 27 new starts, with another learned potential, offered DFT one further path. The lowest product was sought from poses of the whole gas, and then by 411 relaxations in another learned potential, with the fragments set down at random sites or as in like cases' products. DFT relaxed 4 of the forms that those searches gave. The times that are listed leave out those searches' runs on the potentials.", "zero_point_terms": "They are harmonic, from the vibrations of 7 atoms at and around the reacting bonds, with all the others held.", "warnings": "The optimiser's points go through the program's interface for dynamics, which can warn of a trajectory's energy whenever the search jumps to an unrelated structure. A real change of electronic state at a given structure shows against its single point, and is then listed as a doubt."}, "known_errors": ["This sort of step hasn't been checked against measurements. Where 17 saddles from the same search were set against experiments, mostly for small molecules on silicon and metals, r²SCAN+rVV10's energy from the gas was off by 0.38 eV on average (70% of their mean size), and too low in 16. In a related check of 14 measured bonds of H, O, Cl and I atoms to metals, r²SCAN+rVV10 overbound by a mean 12% (28% in the four with a halogen), where RPBE erred by 5%.", "In a random 44 steps with a whole barrier, a harder search from another seed moved that by a mean 0.04 eV (3%), and lowered no highest saddle by over 0.05 eV, but in two it found only a barrier 0.3 or 0.5 eV (5 or 48%) higher. Of eight with a partial or stray path, it lowered one by 1.05 eV (75% of those barriers' mean). Of 11 with no barrier, it gave a saddle in one. ", "Energies are electronic ones, extrapolated to no smearing, with no zero-point, thermal or entropy terms and no spin–orbit coupling. They hold for this slab and coverage, and the slab's size wasn't varied for this case."], "doubts": ["The slab lacks the real face's herringbone reconstruction.", "Some of these results are doubtful; see the notes after them."], "reacting_bonds": {"mechanism_searched": "One C–F bond parts. The halves were drawn towards open atoms of the surface, but are free to end anywhere, or to part further.", "site_and_mechanism": "with F drawn to Au and C to Au", "bonds_to_break": ["F69–C65"], "pairs_that_the_search_drew_together": ["Au49–F69", "Au50–C65"]}, "outcome": "One saddle was found on the path. The lowest product found with no other bond of the gas parted is CH₃ (on 1 Au) + F (on 3 Au).", "values": [{"quantity": "barrier", "definition": "The energy of the saddle less that of the path's start.", "eV": {"r²SCAN+rVV10": 2.09, "rev-vdW-DF2": 2.09, "RPBE": 2.44}, "agreement": "The slab's 2 methods with dispersion span 0.00 eV, or 0% of r²SCAN+rVV10's value.", "zero_point_term_to_add_eV": {"r²SCAN+rVV10": -0.1}}, {"quantity": "saddle's energy from the gas", "definition": "The energy of the saddle less that of the reactants apart. It's negative where the saddle lies below the gas's level.", "eV": {"r²SCAN+rVV10": 1.84, "rev-vdW-DF2": 1.93, "RPBE": 2.59}, "agreement": "The slab's 2 methods with dispersion agree on the sign, and span 0.09 eV, or 5% of r²SCAN+rVV10's value. RPBE, without dispersion, has the same sign as r²SCAN+rVV10.", "zero_point_term_to_add_eV": {"r²SCAN+rVV10": -0.09}}, {"quantity": "reverse barrier", "definition": "The energy of the saddle less that of the path's end.", "eV": {"r²SCAN+rVV10": 1.36, "rev-vdW-DF2": 1.18, "RPBE": 1.17}, "agreement": "The slab's 2 methods with dispersion span 0.18 eV, or 13% of r²SCAN+rVV10's value.", "zero_point_term_to_add_eV": {"r²SCAN+rVV10": -0.02}}, {"quantity": "largest rise", "definition": "Each method's own largest rise from one state to a later one, between the reactants and the products, among the states that it calculated. In r²SCAN+rVV10 it's from the path's start to the saddle.", "eV": {"r²SCAN+rVV10": 2.09, "rev-vdW-DF2": 2.09, "RPBE": 2.59}, "agreement": "The slab's 2 methods with dispersion span 0.00 eV, or 0% of r²SCAN+rVV10's value.", "zero_point_term_to_add_eV": {"r²SCAN+rVV10": -0.1}}, {"quantity": "adsorption energy", "definition": "The energy of the path's start less that of the reactants apart. It's negative where the gas binds, before it reacts. Only places near the reacting sites were searched.", "eV": {"r²SCAN+rVV10": -0.25, "rev-vdW-DF2": -0.16, "RPBE": 0.16}, "agreement": "The slab's 2 methods with dispersion agree on the sign, and span 0.09 eV, or 36% of r²SCAN+rVV10's value. RPBE, without dispersion, has the opposite sign to r²SCAN+rVV10.", "zero_point_term_to_add_eV": {"r²SCAN+rVV10": 0.01}}, {"quantity": "reaction energy", "definition": "The energy of the path's end less that of the reactants apart. It's negative where the step releases energy. The product is the minimum in which this path ends, and may not be the lowest.", "eV": {"r²SCAN+rVV10": 0.48, "rev-vdW-DF2": 0.75, "RPBE": 1.42}, "agreement": "The slab's 2 methods with dispersion agree on the sign, and span 0.27 eV, or 56% of r²SCAN+rVV10's value. RPBE, without dispersion, has the same sign as r²SCAN+rVV10.", "zero_point_term_to_add_eV": {"r²SCAN+rVV10": -0.07}}, {"quantity": "reaction energy to the lowest product found", "definition": "The energy of the same bond's splitting, to the lowest product of a separate search over sites and conformers, which a learned potential proposed and DFT relaxed. No path to that product was calculated. This case's series take this value. In it C65 is bonded to H67, H68, H66 and Au54; F69 is bonded to Au49, Au53 and Au52.", "eV": {"r²SCAN+rVV10": 0.35, "rev-vdW-DF2": 0.66, "RPBE": 1.38}, "agreement": "The slab's 2 methods with dispersion agree on the sign, and span 0.31 eV, or 89% of r²SCAN+rVV10's value. RPBE, without dispersion, has the same sign as r²SCAN+rVV10."}], "rate_constants": {"about": "log₁₀ of rates in s⁻¹ over one saddle at one site, by harmonic transition-state theory. Each takes its method's energies, and r²SCAN+rVV10's quantum vibrations of the atoms that the zero-point terms cover, with those under 50 cm⁻¹ raised to that. The spread is that of the methods with dispersion. It isn't the whole error, since tunnelling, other paths, anharmonic motion and the other atoms' entropy are left out. None is given where a barrier is too low for the theory, or from a molecule that the method binds by under 3kT. They haven't been checked against measurements, and aren't rates of growth or etching.", "tables": [{"of": "From the gas over the saddle. It's for a free site and an ideal gas at 1 Torr, and holds while adsorbed molecules mostly desorb again. None is given where they would mostly fill the site.", "rates": [{"celsius": 25, "log10_per_second": {"r²SCAN+rVV10": -27.0, "rev-vdW-DF2": -28.6, "RPBE": -39.8}, "spread_in_decades": 1.6}, {"celsius": 250, "log10_per_second": {"r²SCAN+rVV10": -13.8, "rev-vdW-DF2": -14.7, "RPBE": -21.1}, "spread_in_decades": 0.9}, {"celsius": 600, "log10_per_second": {"r²SCAN+rVV10": -6.5, "rev-vdW-DF2": -7.0, "RPBE": -10.9}, "spread_in_decades": 0.5}]}, {"of": "From the path's start over the saddle. The molecule can desorb instead, so this doesn't rank gases by how readily they react.", "rates": [{"celsius": 25, "log10_per_second": {"r²SCAN+rVV10": -21.7, "rev-vdW-DF2": -21.7, "RPBE": null}, "spread_in_decades": 0.0}, {"celsius": 250, "log10_per_second": {"r²SCAN+rVV10": -7.1, "rev-vdW-DF2": -7.1, "RPBE": null}, "spread_in_decades": 0.0}, {"celsius": 600, "log10_per_second": {"r²SCAN+rVV10": 0.7, "rev-vdW-DF2": null, "RPBE": null}}]}, {"of": "Backwards from the path's end over the saddle.", "rates": [{"celsius": 25, "log10_per_second": {"r²SCAN+rVV10": -9.9, "rev-vdW-DF2": -6.9, "RPBE": -6.7}, "spread_in_decades": 3.0}, {"celsius": 250, "log10_per_second": {"r²SCAN+rVV10": 0.0, "rev-vdW-DF2": 1.7, "RPBE": 1.8}, "spread_in_decades": 1.7}, {"celsius": 600, "log10_per_second": {"r²SCAN+rVV10": 5.2, "rev-vdW-DF2": 6.2, "RPBE": 6.3}, "spread_in_decades": 1.0}]}]}, "states": {"about": "All of these are r²SCAN+rVV10's, unless a key names another method. An atom's number is its place in the cell, and a bonded neighbour is any atom within about 1.3 times the sum of the covalent radii, which at a saddle can be a mere contact. Energies count from the surface before the step, with any arriving gas far away. An imaginary wavenumber is from DFT's curvature along a direction that the optimiser's model gave, so its size is a lower limit. Stiff vibrations are the harmonic ones above 1300 cm⁻¹, of the atoms around the reacting bonds alone. Atoms' moments are Hirshfeld's. Where a molecule has no bound empty level, its LUMO is a state of its box. A d band's centre is taken from 10 eV below the Fermi level to 5 eV above. The dipole is the whole cell's, and is positive where its positive end is on top.", "in_order": [{"state": "the surface before the step", "is": "a minimum", "bonded_neighbours_Å": {"Au49": "9 Au at 2.90 to 2.92", "Au50": "9 Au at 2.90 to 2.92"}, "bader_charges_e": {"Au49": -0.03, "Au50": -0.03}, "work_function_eV": 5.26, "d_band_centres_from_the_fermi_level_eV": {"Au49": -3.68, "Au50": -3.68}, "dipole_e_Å": -0.01}, {"state": "the arriving gas", "is": "a molecule of CH₃F", "lengths_Å": {"F69–C65": 1.39}, "stiff_vibrations_per_cm": [1481, 1491, 1491, 3025, 3110, 3112], "bonded_neighbours_Å": {"C65": "H67 1.09, H68 1.09, H66 1.09, F69 1.39", "F69": "C65 1.39"}, "bader_charges_e": {"C65": 0.62, "F69": -0.67}, "homo_lumo_gap_eV": {"r²SCAN+rVV10": 8.36}}, {"state": "the path's start", "is": "a minimum", "energy_eV": -0.25, "lengths_Å": {"F69–C65": 1.39, "Au49–F69": 3.13, "Au50–C65": 3.66}, "stiff_vibrations_per_cm": [1466, 1473, 1481, 2989, 3085, 3123], "bonded_neighbours_Å": {"Au49": "9 Au at 2.89 to 2.92", "Au50": "9 Au at 2.89 to 2.91", "C65": "H66 1.09, H68 1.09, H67 1.09, F69 1.39", "F69": "C65 1.39"}, "bader_charges_e": {"Au49": 0.0, "Au50": -0.04, "C65": 0.58, "F69": -0.68, "sum over the atoms from the gas": -0.02}, "work_function_eV": 4.89, "dipole_e_Å": 0.23}, {"state": "the saddle", "is": "a saddle", "energy_eV": 1.84, "lengths_Å": {"F69–C65": 2.02, "Au49–F69": 2.44, "Au50–C65": 2.62}, "imaginary_wavenumber_per_cm": 530, "stiff_vibrations_per_cm": [1405, 1411, 3079, 3237, 3297], "bonded_neighbours_Å": {"Au49": "Au36 2.81, Au52 2.82, Au64 2.82, Au33 2.90, Au37 2.90, Au61 2.92, Au53 2.93", "Au50": "Au62 2.84, Au51 2.84, Au34 2.88, Au61 2.91, Au55 2.91, Au38 2.96, Au33 2.96", "C65": "H68 1.08, H66 1.08, H67 1.08", "F69": "none"}, "bader_charges_e": {"Au49": 0.09, "Au50": 0.07, "C65": 0.04, "F69": -0.62, "sum over the atoms from the gas": -0.33}, "moments_muB": {"cell": 0.33, "Au49": 0.0, "Au50": 0.0, "C65": 0.23, "F69": 0.04}, "work_function_eV": 4.93, "dipole_e_Å": 0.2}, {"state": "the path's end", "is": "a minimum", "energy_eV": 0.48, "lengths_Å": {"F69–C65": 3.23, "Au49–F69": 2.35, "Au50–C65": 2.1}, "stiff_vibrations_per_cm": [1422, 1425, 3048, 3165, 3166], "bonded_neighbours_Å": {"Au49": "F69 2.35, 8 Au at 2.80 to 3.09", "Au50": "C65 2.10, 9 Au at 2.90 to 3.00", "C65": "H66 1.09, H68 1.09, H67 1.09, Au50 2.10", "F69": "Au49 2.35, Au54 2.35"}, "bader_charges_e": {"Au49": 0.14, "Au50": 0.06, "C65": -0.1, "F69": -0.67, "sum over the atoms from the gas": -0.66}, "work_function_eV": 5.33, "dipole_e_Å": -0.04, "other_bonds_since_the_reactants": "Au54–F69 formed"}]}, "structures": {"about": "Positions in Å of the reacting groups and the atoms that hold them, with the vacuum along +z. The minima and saddles are r²SCAN+rVV10's. The slab is periodic in its plane, so two bonded atoms may be printed a cell apart.", "the path's start": "Au49 -0.02 6.70 13.09; Au50 -1.47 9.22 13.09; Au54 1.44 9.22 13.09; C65 -0.34 8.58 16.52; H66 -0.85 7.84 17.13; H67 -1.03 8.98 15.77; H68 0.05 9.39 17.13; F69 0.72 7.97 15.86", "the saddle": "Au49 0.00 6.57 13.05; Au50 -1.57 9.27 13.15; Au54 1.57 9.28 13.06; C65 -1.35 9.15 15.76; H66 -1.49 8.16 16.17; H67 -2.25 9.66 15.44; H68 -0.58 9.77 16.19; F69 0.18 8.28 14.78", "the path's end": "Au49 -0.09 6.57 13.08; Au50 -1.48 9.23 13.24; Au54 1.51 9.35 13.08; C65 -1.39 9.18 15.34; H66 -1.36 8.13 15.63; H67 -2.28 9.68 15.73; H68 -0.48 9.68 15.63; F69 1.34 7.60 14.63"}, "notes_on_the_results": {"doubts": ["The single point of the saddle has a force of 0.31 eV/Å, where the run that made its structure had 0.01. That run had no spin, and the single point has moments."]}, "run_times": ["search for the step's paths with the learned potential PET-MAD and D3(BJ) (69 atoms): 1,062 s on 16 vCPUs (AMD EPYC).", "starts for a second search with the learned potential PET-MAD and D3(BJ) (69 atoms): 119 s on 8 vCPUs (AMD EPYC).", "searches for saddles and their ends with a learned potential, and not DFT (69 atoms): 307 s on one shared H100.", "single points on a second search's paths with the learned potential PET-MAD and D3(BJ) (69 atoms): 27 s on 4 vCPUs (AMD EPYC).", "r²SCAN+rVV10 relaxation, with the learned potential PET-MAD choosing the steps, 6 runs (64 to 69 atoms): 129 to 530 s each on 16 vCPUs (AMD EPYC, AMD EPYC 9755, Intel Xeon 6975P-C).", "r²SCAN+rVV10 single point, with a search for lower electronic states, 7 runs (64 to 69 atoms): 792 to 3,441 s each on 16 vCPUs (AMD EPYC, AMD EPYC 9755, Intel Xeon, Intel Xeon 6975P-C, Intel Xeon Platinum 8488C).", "r²SCAN+rVV10 relaxation of a molecule in the DFT code, with the learned potential PET-MAD choosing the steps (5 atoms): 12 s on 8 vCPUs (AMD EPYC).", "r²SCAN+rVV10 single point of a molecule in the DFT code, with a search for lower electronic states (5 atoms): 22 s on 8 vCPUs (AMD EPYC).", "r²SCAN+rVV10 search for saddles and their ends in the DFT code, with the learned potential PET-MAD choosing the steps (69 atoms): 9,666 s on 16 vCPUs (Intel Xeon 6975P-C).", "a run of the DFT code that needed more memory, 3 runs (69 atoms): 1,230 to 2,532 s each on 16 vCPUs (AMD EPYC 9755).", "r²SCAN+rVV10 single point, with a search for lower electronic states, 2 runs (69 atoms): 934 to 1,305 s each on 32 vCPUs (AMD EPYC 9755, Intel Xeon Platinum 8488C).", "rev-vdW-DF2 single point, with a search for lower electronic states (69 atoms): 466 s on 32 vCPUs (AMD EPYC 9755).", "RPBE single point, with a search for lower electronic states, 2 runs (64 to 69 atoms): 702 to 952 s each on 16 vCPUs (AMD EPYC 9755, Intel Xeon).", "rev-vdW-DF2 single point of a molecule in the DFT code, with a search for lower electronic states (5 atoms): 15 s on 8 vCPUs (AMD EPYC).", "RPBE single point of a molecule in the DFT code, with a search for lower electronic states (5 atoms): 9 s on 8 vCPUs (AMD EPYC).", "rev-vdW-DF2 single point, with a search for lower electronic states (64 atoms): 655 s on 16 vCPUs (Intel Xeon 6975P-C).", "rev-vdW-DF2 single points on 3 structures in the DFT code, with a search for lower electronic states (69 atoms): 1,806 s on 32 vCPUs (AMD EPYC 9755).", "RPBE single points on 3 structures in the DFT code, with a search for lower electronic states (69 atoms): 1,457 s on 32 vCPUs (AMD EPYC 9755).", "r²SCAN+rVV10 force constants by finite differences in the DFT code, 4 runs (64 to 69 atoms): 1,070 to 4,992 s each on 16 vCPUs (AMD EPYC, Intel Xeon, Intel Xeon 6975P-C).", "r²SCAN+rVV10 force constants by finite differences in the DFT code (5 atoms): 70 s on 8 vCPUs (AMD EPYC)."]}